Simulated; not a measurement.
{"formula": "Sr2Pt(OH)8", "space_group": "P2_1/c", "property": "point defect", "of": {"defect": "interstitial Sr"}, "method": {"name": "r²SCAN supercell at one k-point, searched from several starting structures in PBEsol, corrected for its size, and set against HSE06's band edges", "program": "VASP 6.6.1, with our DFT code for the band edges and the permittivity, and pydefect 0.10.1 for the correction"}, "notes": ["Charges from +2 to 0 were calculated, in a supercell of 114 atoms whose images lie 10.0 Å apart. There, at one mean-value k-point, away from Γ, VASP relaxed six defect structures with PBEsol, and then, with r²SCAN, the best at each charge that the defect held. A relaxation stops, often at its first step in the second functional, once it is predicted to gain under 4 meV more in the first or 8 meV in the second, and that gain is counted. One that runs out of steps may have up to 50 meV left. The size correction (after Kumagai and Oba) uses a static permittivity of 6.8 to 9.0 by axis.", "The band edges are HSE06's, by our DFT code, 4.6 eV apart. Aligned by the mean electrostatic potential, HSE06's valence-band top lies 1.00 eV below r²SCAN's, and its conduction-band bottom 0.54 eV above r²SCAN's, whose gap is 3.03 eV with the supercell's settings. These values leave out spin–orbit coupling, which narrows the ground state's gap by 0.02 eV. Unless it is said below, a deep level stays put while those edges move, so its depth changes by that edge's shift.", "Only its likeliest places were calculated, so a lower one may have been missed. Only the nearest neighbours are listed, so longer bonds may be left out.", "The remaining notes are on the crystal's structure and ground state.", "In our tests on compounds of Rh, Ir, Pd, Pt or Au with oxygen or a halogen, the gap in r²SCAN was typically 30 to 50% narrower than HSE06's, which may itself be too wide."], "caution": "Some of these results are doubtful; see the notes after them.", "values": {"stable_charges": null, "transition_levels": null, "formation_energy_with_fermi_level_at_valence_band_top_eV": null, "formation_energy_with_fermi_level_in_mid_gap_eV": null}, "structure": {"cell": {"a": 5.973, "b": 11.013, "c": 5.987, "beta": 113.07}, "sites": [["Sr", "4e", 0.2726, 0.1277, 0.6049], ["Pt", "2a", 0, 0, 0], ["O", "4e", 0.0173, 0.1691, 0.8747], ["O", "4e", 0.118, 0.5616, 0.2478], ["O", "4e", 0.3471, 0.0263, 0.2354], ["O", "4e", 0.4423, 0.7298, 0.4725], ["H", "4e", 0.1471, 0.6924, 0.734], ["H", "4e", 0.2398, 0.6253, 0.3354], ["H", "4e", 0.3643, 0.7396, 0.0751], ["H", "4e", 0.4106, 0.0872, 0.1586]], "relaxed_in": "r²SCAN", "starting_structure": "a calculated one from the Materials Project"}, "ground_state": {"method": "r²SCAN", "program": "our DFT code", "energy_above_hull_meV_per_atom": 0, "magnetic_order": "none"}, "notes_on_the_results": {"notes": ["The defect's levels aren't settled, since at a charge of +1 and 0 a run didn't finish or didn't settle.", "The study goes on without counting those runs of the defect, so none of the numbers below is settled. That leaves no calculated state at a charge of 0, though one there may be stable. It may lie far lower, so any formation energy below may be far too high, and any charge beyond those that were calculated is a guess. As the Fermi level rises through the gap, the defect's charge goes from +2 to +1, then 0. (+2/+1) lies 2.03 eV above the valence-band top and 2.54 eV below the conduction-band bottom: its electron traps itself on a single Pt (one with 6 O neighbours). That comes from the closed shell's own orbital, counted from the band edge, which avoids the self-interaction that spreads such a carrier. This level moves with that edge, so HSE06's shift is no part of its depth. (+1/0) isn't settled: at a charge of 0, a state that holds its electron may be missing. It isn't known whether the defect can turn negative.", "At a charge of +2, it has 7 O at 2.34 to 2.67 Å and 6 H at 2.36 to 2.78 Å, and 2 H atoms have moved 1.3 to 1.8 Å away from it. At a charge of +1 the defect has the trapped electron. 55% of its orbital is on one Pt, with 33% in all on two O nearby. The Pt's 6 bonds to O, of 2.01 to 2.04 Å, lengthen by between 0.02 and 0.32 Å.", "Formation energy, not settled: 3.30 eV with the Fermi level in mid-gap (−1.02 eV at the valence-band top and 5.34 eV or less at the conduction-band bottom), under the conditions of growth that favour the defect most, with a chemical potential, counted from the element at 0 K, of −5.31 eV for Sr, in equilibrium with elemental Pt and solid Sr(OH)₂ from the Materials Project. Under the conditions that favour it least, it costs 0.55 eV more. Where the energy is below zero, the defect would form until it had moved the Fermi level.", "At a charge of +1 the defect can capture a hole from the valence-band top, which frees 2.03 eV. Its luminescence isn't settled, since its levels aren't, so these numbers are only for information. The atoms then move, by 2.9 amu^½ Å in mass-weighted distance, and give 1.40 eV to phonons, so the emission peaks at 0.63 eV. Of that relaxation, 0.28 eV is the correction for the cell's size, mostly for the ions' polarisation beyond it. The motion and its forces are only those within the cell. By the forces that set off that motion, the phonons' mean energy is 62 meV, and so the Huang–Rhys factor is 22. That makes the band 0.69 eV wide at half its height in the cold, and 0.76 eV at 300 K. The two states' parabolas cross 0.07 eV up, which is the classical barrier to capture without light. Any error in HSE06's gap passes into these energies.", "At a charge of +1 and 0 at least one starting structure didn't settle, or rearranged the whole cell, and is left out."], "on_the_method": {"known_error": "This sort of defect wasn't checked systematically, but donors' levels deeper than 0.1 eV were 0.4 eV from measured ones on average, and anion vacancies' 0.6 eV; formation energies were 0.5 eV off for Schottky and Frenkel pairs, nearly all in halides, and a like calculation of neutral oxygen vacancies was 0.8 eV off."}}, "run_times": {"this_property": ["Our DFT code, r²SCAN single point (38 atoms, 24 k-points): 15 s on 4 vCPUs (Intel Xeon).", "Our DFT code, HSE06 single point with band energies (38 atoms, 18 k-points, bands at 4 k-points): 2.6 min on 16 vCPUs (Intel Xeon).", "Our DFT code, r²SCAN single point with band energies (38 atoms, 60 k-points, bands at 4 k-points): 21 s on 16 vCPUs (Intel Xeon).", "Our DFT code, r²SCAN DFPT Γ-point phonons, permittivity and Born charges with their ground state (38 atoms, 24 k-points, further k-points of its own for the field's response): 82 s on 16 vCPUs (Intel Xeon).", "pydefect, finite-size charge corrections, 14 runs: 2 to 7 s each on 4 vCPUs, summing to 42 s.", "Its runs, timed or not, include those on the perfect crystal, and any on an element, but not those behind its hull of competing phases."]}}